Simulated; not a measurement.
{"formula": "C18H36N8O8S2", "space_group": "P-1", "property": "effective masses", "method": {"name": "r²SCAN+rVV10 without spin–orbit coupling or phonons, as the bare bands' conductivity masses, averaged over each edge's carriers at 300 K", "program": "The DFT code and BoltzTraP2 26.3.1"}, "notes": ["A carrier's mass is the harmonic mean over directions.", "The distance to the next band is the least at one k-point, among the states within 0.1 eV of the edge.", "Values are capped at 50 mₑ. A heavier mass is only rough, and the interpolation's noise can make it far too light.", "Coordinates of k are in the reciprocal axes of the conventional cell.", "The remaining notes are on the crystal's structure and ground state.", "The gap in r²SCAN+rVV10 is typically 20 to 30% too narrow, by our tests."], "caution": "Some of these results are doubtful; see the notes after them.", "values": {"electron_mass_mₑ": 4.5, "electron_masses_by_direction_mₑ": {"along a": 1.9, "at 6° from b": 8.8, "at 6° from the normal to the ab plane": "over 50"}, "electron_density_of_states_mass_mₑ": 4.4, "effective_density_of_conduction_states_at_300_K_per_cm3": 2.3e+20, "conduction_bottom_at": "zone-boundary point k = (0.5, 0.5, 0)", "distance_to_the_next_conduction_band_eV": 0.27, "hole_mass_mₑ": 11, "hole_masses_by_direction_mₑ": {"along a": 3.9, "at 5° from the normal to the ab plane": "over 50", "at 6° from b": "over 50"}, "hole_density_of_states_mass_mₑ": 11, "effective_density_of_valence_states_at_300_K_per_cm3": 9.1e+20, "valence_top_at": "Γ", "distance_to_the_next_valence_band_eV": 0.0}, "structure": {"cell": {"a": 5.275, "b": 10.332, "c": 11.717, "alpha": 73.23, "beta": 87.79, "gamma": 88.4}, "sites": [["C", "2i", 0.0232, 0.748, 0.0717], ["C", "2i", 0.0699, 0.5961, 0.1115], ["C", "2i", 0.0969, 0.737, 0.4026], ["C", "2i", 0.129, 0.626, 0.7653], ["C", "2i", 0.161, 0.4738, 0.818], ["C", "2i", 0.2272, 0.8305, 0.9917], ["C", "2i", 0.298, 0.9391, 0.2607], ["C", "2i", 0.346, 0.8342, 0.6269], ["C", "2i", 0.3642, 0.6858, 0.6919], ["H", "1a", 0, 0, 0], ["H", "1f", 0.5, 0, 0.5], ["H", "2i", -0.0024, 0.786, 0.1497], ["H", "2i", -0.0189, 0.9363, 0.3626], ["H", "2i", 0.0361, 0.3519, 0.2914], ["H", "2i", 0.113, 0.5597, 0.034], ["H", "2i", 0.0937, 0.6738, 0.8367], ["H", "2i", 0.1097, 0.1144, 0.2475], ["H", "2i", 0.1563, 0.2277, 0.9749], ["H", "2i", 0.1436, 0.3905, 0.4849], ["H", "2i", 0.2052, 0.4296, 0.7447], ["H", "2i", 0.237, 0.5728, 0.1666], ["H", "2i", 0.236, 0.2206, 0.5126], ["H", "2i", 0.3261, 0.4518, 0.8752], ["H", "2i", 0.3881, 0.1261, 0.1518], ["H", "2i", 0.4137, 0.6319, 0.626], ["H", "2i", 0.3914, 0.0696, 0.8436], ["H", "2i", 0.5041, 0.7735, 0.2586], ["H", "2i", 0.4728, 0.3277, 0.25], ["O", "2i", 0.1777, 0.9077, 0.6534], ["O", "2i", 0.1939, 0.9612, 0.9615], ["O", "2i", 0.4136, 0.7765, 0.9562], ["O", "2i", 0.4834, 0.1208, 0.4564], ["N", "2i", 0.1069, 0.2914, 0.5254], ["N", "2i", 0.1199, 0.8726, 0.3439], ["N", "2i", 0.264, 0.0709, 0.2173], ["N", "2i", 0.4922, 0.8761, 0.2246], ["S", "2i", 0.303, 0.6141, 0.3892]], "relaxed_in": "r²SCAN+rVV10", "starting_structure": "a measured one from the Crystallography Open Database"}, "ground_state": {"method": "r²SCAN+rVV10", "program": "dft", "energy_above_hull_meV_per_atom": 99, "magnetic_order": "none"}, "notes_on_the_results": {"notes": ["Electrons, whose edge lies at the zone-boundary point k = (0.5, 0.5, 0): 1.85 mₑ along a, 8.83 at 6° from b and 66 at 6° from the normal to the ab plane, with a harmonic mean of 4.48. Their density-of-states mass, with all bands and valleys, is 4.44 mₑ. At the edge's own wavevector, the next band lies 0.39 eV higher. Among the states within 0.1 eV of the edge, that vertical distance falls to about 0.27 eV.", "Holes, whose edge lies at Γ: 3.93 mₑ along a, 170 at 5° from the normal to the ab plane and 410 at 6° from b, with a harmonic mean of 11.4. Their density-of-states mass, with all bands and valleys, is 11.0 mₑ. At the edge's own wavevector, the next band lies 0.35 eV lower. Among the states within 0.1 eV of the edge, that vertical distance falls to zero.", "HSE06 puts the valence top at zone-boundary point k = (0.5, 0, 0.5), so the holes' masses may differ from these.", "The remaining notes are on the crystal's structure and ground state.", "Its volume ends 7% smaller than in the measured structure from which it began. The calculation leaves out thermal and zero-point expansion."], "on_the_method": {"known_error": "We have no test on bands as narrow as its electrons' and holes', whose masses depend strongly on the functional, and whose real carriers often hop as small polarons."}}, "run_times": {"this_property": ["r²SCAN+rVV10 single point with band energies, 6 runs (72 atoms, 16 k-points): from 10 s (bands at 1 k-point) to 76 s (bands at 292 k-points) on 16 vCPUs (AMD EPYC), summing to 4.7 min.", "BoltzTraP2, band interpolation and Boltzmann transport (72 atoms, 6 bands, 570 irreducible k-points): 6 s on 4 vCPUs (AMD EPYC).", "Together these used 76 vCPU-minutes."]}}